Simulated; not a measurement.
{"formula": "ZrMnAs", "space_group": "Pnma", "property": "electric field gradients and quadrupole couplings", "method": {"name": "r²SCAN", "program": "dft", "known_error": "In our tests on 74 crystals, none a known magnet or with a U, 83 quadrupole couplings lay typically 10% from the measured ones, but small ones can be far off, and in four salts with nearly degenerate d orbitals Fe's Mössbauer splittings were mostly 1.6 to 3 times too large."}, "notes": ["The gradients are for atoms at rest. Vzz is the tensor's principal value of largest size. A coupling is the size of eQVzz/h, for the isotope's tabulated quadrupole moment Q (Stone, IAEA, INDC(NDS)-0833, 2021).", "The gradients are those of the magnetic state, whose order, uneven filling of the orbitals or slight distortion can give a site a gradient or an asymmetry that the structure's symmetry forbids. Where it makes a site's atoms differ, the largest is given. An NQR line leaves out the hyperfine field of that order, which would split it.", "The remaining notes are on the crystal's structure and ground state.", "r²SCAN can give a metal moments that are too large, or that the real one lacks, and can choose the wrong order.", "r²SCAN's large moments on Mn made several metals' volumes over 5% too large in our tests."], "caution": "Some of these results are doubtful; see the notes after them.", "values": {"sites": {"Zr": {"Vzz_1e21_V_per_m2": -1.97, "asymmetry": 0.14, "isotope": "91Zr", "quadrupole_coupling_size_MHz": 8.39, "highest_NQR_line_MHz": 2.51}, "Mn": {"Vzz_1e21_V_per_m2": 1.88, "asymmetry": 0.52, "isotope": "55Mn", "quadrupole_coupling_size_MHz": 15.0, "highest_NQR_line_MHz": 4.29}, "As": {"Vzz_1e21_V_per_m2": 4.38, "asymmetry": 0.55, "Vzz_axis": "at 49° to its shortest bond (to Mn)", "isotope": "75As", "quadrupole_coupling_size_MHz": 32.9, "highest_NQR_line_MHz": 17.3}}}, "structure": {"cell": {"a": 6.675, "b": 3.776, "c": 7.886}, "sites": [["Zr", "4c", 0.0358, 0.25, 0.171], ["Mn", "4c", 0.1368, 0.25, 0.5595], ["As", "4c", 0.2621, 0.25, 0.8672]], "relaxed_in": "r²SCAN", "starting_structure": "a calculated one, made by putting other elements into a structure from the Materials Project or the Crystallography Open Database and relaxing it with the learned potential PET-OMat"}, "ground_state": {"method": "r²SCAN", "program": "dft", "energy_above_hull_meV_per_atom": 21, "magnetic_order": "antiferromagnetic"}, "notes_on_the_results": {"notes": ["By Löwdin's projections, As's p orbital along the axis of Vzz holds 1.32 electrons, and the two across it 1.33 each on average. These counts move charge from anions to cations, so they compare only between sites with like neighbours, and to about 0.03 electron. In our tests an imbalance of under 0.2 electron followed the gradient poorly.", "At Zr and Mn, a coarser mesh of k-points may change the gradient by up to a quarter, or by 0.04 × 10²¹ V/m² where it is small.", "The remaining notes are on the crystal's structure and ground state.", "Against the structure on which the magnetic orders were first compared, the lowest one's relaxation shifts atoms by up to 0.05 Å."]}, "run_times": {"this_property": ["r²SCAN single point with electric field gradients, 2 runs (12 atoms, spin-polarised): 55 s (480 k-points) and 1.7 min (924 k-points) on 16 vCPUs (AMD EPYC).", "r²SCAN single point (12 atoms, 480 k-points, spin-polarised): 79 s on 16 vCPUs (AMD EPYC).", "Together these used 63 vCPU-minutes."]}}